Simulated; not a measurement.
{"formula": "ZnSO4", "space_group": "Pnma", "property": "point defect", "of": {"defect": "Cl on O's site", "site": ["O", "4c", 0.1261, 0.25, 0.7676]}, "method": {"name": "HSE06 supercell at one k-point, with the atoms held where r²SCAN left them after a search in PBEsol, and corrected for its size", "program": "VASP 6.6.1, with our DFT code for the band gap and the permittivities, and pydefect 0.10.1 for the correction"}, "notes": ["Only the nearest neighbours are listed, so longer bonds may be left out.", "The remaining notes are on the crystal's structure and ground state.", "The gap in r²SCAN is typically 20 to 30% too narrow, by our tests."], "caution": "Some of these results are doubtful; see the notes after them.", "structure": {"cell": {"a": 8.615, "b": 6.678, "c": 4.763}, "sites": [["Zn", "4a", 0, 0, 0], ["S", "4c", 0.1785, 0.25, 0.4709], ["O", "4c", 0.1261, 0.25, 0.7676], ["O", "4c", 0.353, 0.25, 0.453], ["O", "8d", 0.125, 0.0663, 0.3331]], "relaxed_in": "r²SCAN", "starting_structure": "a measured one from the Crystallography Open Database"}, "values": {"host_band_gap_eV": 6.23, "stable_charges": [1, -1], "transition_levels": [{"charges": "+1/-1", "above_valence_band_eV": 3.32, "below_conduction_band_eV": 2.91}]}, "ground_state": {"method": "r²SCAN", "program": "our DFT code", "energy_above_hull_meV_per_atom": 0, "magnetic_order": "none"}, "notes_on_the_results": {"notes": ["By its imaginary polar vibration the perfect crystal would distort at 0 K, and these numbers are for the undistorted form.", "Charges from +1 to −1 were calculated, in a supercell of 96 atoms whose images lie 10.9 Å apart. There, at one mean-value k-point, away from Γ, VASP relaxed 13 defect structures with PBEsol, and then, with r²SCAN, the best at each charge that the defect held. A relaxation stops, often at its first step in the second functional, once it is predicted to gain under 4 meV more in the first or 8 meV in the second, and that gain is counted. One that runs out of steps may have up to 50 meV left. The size correction (after Kumagai and Oba) uses a static permittivity taken as 9 to 59 by axis. In our DFT code's perturbation theory with r²SCAN a polar vibration is imaginary, at 43i cm⁻¹, so the crystal has no static permittivity of its own, and that vibration is taken as real and very soft. Of three sites it is on the one that is lowest at a charge of +1, by 0.28 and 0.37 eV in PBEsol. Its other charges were started only there, and on another site its levels may differ.", "VASP then ran HSE06 on three of the defect's structures and on the perfect cell, with the atoms held. Those are the states that were stable in r²SCAN or might become so, and the hybrid hasn't tested any other charge. The valence-band top is the perfect cell's highest level, moved by r²SCAN's step from its k-point to the true top, and the gap of 6.2 eV is HSE06's by our DFT code.", "As the Fermi level rises through the gap, the defect's charge goes from +1 to −1. (+1/−1) lies 3.32 eV above the valence-band top and 2.91 eV below the conduction-band bottom. It takes more than one electron at once (negative U), and there the charge 0 lies 0.62 eV higher.", "Counting from the valence-band top, the study from r²SCAN's energies, in the same gap, has (+1/−1) at 3.22 eV.", "At a charge of +1, it has 1 S at 2.01 Å, where O had 1 S at 1.48 Å, and lies 0.4 Å off the site. At a charge of −1, it has 2 Zn at 2.26 Å, where O had 1 S at 1.48 Å and 2 Zn at 2.28 Å (of which 1 S is now 3.21 Å away), and lies 0.3 Å off the site, and one S atom has moved 1.5 Å away from the defect's site.", "At a charge of −1, HSE06 leaves a force of 0.7 eV/Å, net of any in the perfect cell, on an atom, so that state might gain up to some tenths of an eV by relaxing.", "HSE06 often makes so wide a gap too narrow, by a few tenths of an eV or, in the widest, by over 2 eV, so levels may lie further from one edge or both than is given, and one just inside the true gap may be missed.", "Another form of this crystal is 2 meV per atom lower, so this one may be unstable to a distortion that this supercell can't hold."], "on_the_method": {"known_error": "Twenty donors' levels were 0.13 eV from measured ones on average, but the eight deeper than 0.1 eV were 0.3 off and the worst 1.2."}}, "run_times": {"this_property": ["Our DFT code, r²SCAN single point (24 atoms, 36 k-points): 9 s on 4 vCPUs (Intel Xeon 6975P-C).", "Our DFT code, HSE06 single point (24 atoms, 24 k-points): 26 s on 16 vCPUs (AMD EPYC).", "Our DFT code, r²SCAN single point with band energies (24 atoms, 90 k-points, bands at 4 k-points): 14 s on 4 vCPUs (Intel Xeon).", "Our DFT code, r²SCAN DFPT Γ-point phonons, permittivity and Born charges with their ground state (24 atoms, 36 k-points, further k-points of its own for the field's response): 46 s on 16 vCPUs (AMD EPYC).", "pydefect, finite-size charge corrections, 14 runs: 2 to 3 s each on 4 vCPUs, summing to 40 s.", "Its runs, timed or not, include those on the perfect crystal, and the semilocal search for the defect's structures."]}}